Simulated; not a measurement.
{"formula": "Mo(PO4)F", "space_group": "C2/m", "property": "lattice thermal conductivity", "of": {"temperature_K": 600}, "method": {"name": "the phonons' Boltzmann equation with three-phonon, four-phonon and isotope scattering but none by spins, and wave-like tunnelling between branches, on forces from r²SCAN+U", "program": "The DFT code, phono3py 4.13 and FourPhonon 1.3, with our own scripts for the force constants", "known_error": "In our test of r²SCAN near 300 K on 7 crystals with such strongly damped phonons, it was typically a factor of 1.4 from the measured value, and mostly too low. None of those was a metal or a magnet, or held hydrogen."}, "notes": ["The crystal is taken as perfectly ordered, and any mixing of its elements on one kind of site, as in a solid solution, would usually lower the conductivity, and greatly if their masses differ widely.", "The conductivity is a mean over directions, for the perfect lattice as it is at 0 K, whether or not that survives to this temperature.", "The force constants were fitted to the forces in 100 randomly displaced supercells, with Born charges found by perturbation theory with PBEsol+U, on the crystal as relaxed in that, with a U of 4.38 eV on Mo.", "The forces are those of the antiferromagnetic state that was calculated, at 0 K. Heat that the spins carry is left out, and so is their scattering of phonons. That scattering would lower the lattice's part, above all where the spins are disordered. In our test at 300 K, MnF₂, MnO and MnTe, and NiO and Fe₂O₃ with a U, came out at 0.7 to 1.4 times their measured conductivities, but Cr₂O₃ at 3.4 times.", "The strongest bonds set the cubic forces' share, which says little of a loosely held atom.", "The carriers' medians are weighted by the heat that each mode carries, and that of the free path needn't be the product of the other two. These medians follow whichever modes still carry the heat, so more scattering can raise them.", "Branches are counted from the lowest at each wavevector.", "The phonons' mesh has 490 wavevectors, and a listed mode's share of the heat is that of all its equivalent wavevectors together. The modes nearest Γ also stand for the longer waves that the mesh misses, so their shares, and those of the lowest frequencies, depend on the mesh. The four-phonon rates are sampled at random, so the lifetime and share of a mode that is scattered mostly that way can be far off.", "Tunnelling between branches is in the conductivity, and is left out of the shares of the heat and of the medians.", "An element's sites are numbered in the order in which the structure lists them.", "The heat capacity and the diffusivity too are the vibrations' alone.", "Wavevectors q are in the reciprocal axes of the conventional cell.", "The remaining notes are on the crystal's structure and ground state.", "The gap in r²SCAN+U may be too narrow, but a U on Mo or W can also open a gap in a crystal that is really a metal.", "r²SCAN+U can choose the wrong magnetic order, or give one to a crystal that really has none."], "caution": "Some of these results are doubtful; see the notes after them.", "structure": {"cell": {"a": 8.286, "b": 6.354, "c": 7.863, "beta": 117.68}, "sites": [["Mo", "4i", 0.1833, 0, 0.2117], ["P", "4i", 0.3654, 0, 0.6941], ["O", "4i", 0.2188, 0, 0.4859], ["O", "4i", 0.444, 0, 0.2939], ["O", "8j", 0.1537, 0.3075, 0.1986], ["F", "4i", 0.0956, 0, 0.9131]], "relaxed_in": "r²SCAN+U (U = 2.7 eV on Mo)", "starting_structure": "a calculated one from the Alexandria database"}, "values": {"conductivity_W_per_m_K": 2.6, "conductivity_by_axis_W_per_m_K": {"a": 2.1, "b": 3.4, "c": 2.0}, "principal_conductivities_W_per_m_K": [1.8, 2.6, 3.4], "isotopically_pure_conductivity_W_per_m_K": 2.6, "conductivity_in_100_nm_grains_W_per_m_K": 2.4, "conductivity_by_axis_within_one_100_nm_grain_W_per_m_K": {"a": 1.9, "b": 3.2, "c": 1.8}, "frequency_below_which_heat_is_carried_in_100_nm_grains_cm-1": {"50%": 84, "90%": 343}, "percent_of_heat_by_the_lowest_three_branches_in_100_nm_grains": 55, "lattice_thermal_diffusivity_mm2_per_s": 0.95, "isochoric_heat_capacity_MJ_per_m3_K": 2.77, "heat_carriers": {"median_free_path_nm": 5.9, "median_speed_km_per_s": 3.1, "median_lifetime_ps": 1.6, "percent_of_heat_capacity_that_carries_half_the_heat": 1.9}, "frequency_below_which_heat_is_carried_cm-1": {"50%": 77, "90%": 298}, "percent_of_heat_by_frequency_cm-1": {"0 to 100": 65, "100 to 200": 20, "200 to 300": 5, "300 to 400": 3, "400 to 500": 2, "500 to 600": 1, "over 600": 4}, "percent_of_heat_by_branch": {"1": 20, "2": 28, "3": 10, "4": 14, "5": 3, "6": 2, "7 to 42": 22}, "modes_that_carry_the_most_heat": [{"branch": 2, "at": "q = (0, 1/7, 1/7)", "equivalent_wavevectors": 4, "frequency_cm-1": 41, "speed_km_per_s": 4.8, "lifetime_ps": 6.9, "percent_of_heat": 2.2}, {"branch": 4, "at": "q = (0, 0, 1/7)", "equivalent_wavevectors": 2, "frequency_cm-1": 39, "speed_km_per_s": 5.7, "lifetime_ps": 9.1, "percent_of_heat": 2.1}, {"branch": 2, "at": "q = (1/5, 1/7, 0)", "equivalent_wavevectors": 4, "frequency_cm-1": 43, "speed_km_per_s": 4.9, "lifetime_ps": 5.9, "percent_of_heat": 2.1}, {"branch": 4, "at": "q = (0, 1/7, 0)", "equivalent_wavevectors": 2, "frequency_cm-1": 70, "speed_km_per_s": 8.7, "lifetime_ps": 2.4, "percent_of_heat": 1.6}, {"branch": 2, "at": "q = (1/5, 0, 0)", "equivalent_wavevectors": 2, "frequency_cm-1": 33, "speed_km_per_s": 3.7, "lifetime_ps": 13, "percent_of_heat": 1.6}, {"branch": 2, "at": "q = (0, 1/7, 0)", "equivalent_wavevectors": 2, "frequency_cm-1": 19, "speed_km_per_s": 2.8, "lifetime_ps": 23, "percent_of_heat": 1.5}, {"branch": 4, "at": "q = (1/5, 1/7, 0)", "equivalent_wavevectors": 4, "frequency_cm-1": 76, "speed_km_per_s": 7.8, "lifetime_ps": 1.7, "percent_of_heat": 1.5}, {"branch": 4, "at": "q = (0, 1/7, 1/7)", "equivalent_wavevectors": 4, "frequency_cm-1": 75, "speed_km_per_s": 7.8, "lifetime_ps": 1.8, "percent_of_heat": 1.5}], "heat_capacity_weighted_anharmonic_linewidth_percent_of_frequency": 5.4, "cubic_forces_at_classical_thermal_displacements_percent_of_harmonic": 19, "four_phonon_percent_of_heat_carrying_phonons_scattering": 29, "tunnelling_percent_of_conductivity": 22}, "ground_state": {"method": "r²SCAN+U", "program": "dft", "energy_above_hull_meV_per_atom": 26, "magnetic_order": "antiferromagnetic"}, "notes_on_the_results": {"notes": ["Those differ slightly, which adds to the error of any difference between the runs, and can by itself fail a check.", "The direction of the lowest principal value lies 26° from c.", "The conductivity would be 43% higher without four-phonon scattering, and 2% lower in the relaxation-time approximation.", "Our own correction for the longest sound waves, which phono3py's mesh samples poorly, gives 8% of the conductivity.", "The grains' walls are taken to scatter every phonon. The conductivity in grains includes 0.59 W/(m K) of tunnelling, which was calculated again with the walls' scattering added to the modes' widths. The values by axis within one grain include tunnelling.", "Tunnelling isn't calculated again for the mean values without four-phonon scattering and with one isotope of each element, but is held at 0.58 W/(m K).", "By the fitted force constants, the lowest optical mode at Γ is 25 cm⁻¹, with 64% of its kinetic energy on O (33% on O2 and 29% on O3) and 25% on Mo; and the lowest mode of the waves that double the cell, at q = (0, 0, 1/2), is 40 cm⁻¹, moving the atoms mostly along b, with 44% of its kinetic energy on O (23% on O2 and 19% on O3), 40% on Mo and 15% on P. Under 40 cm⁻¹ the fit can be off by tens of cm⁻¹, and can hide a weak instability. A mode can be low because its atoms are heavy, so these shares needn't show which atom is held most loosely.", "At 600 K its phonons are strongly damped. Heat then also shifts their frequencies, which is left out, and can change the value by a third or more.", "A separate calculation of its harmonic spectrum, by frozen waves, found no imaginary mode at its own wavevectors.", "The remaining notes are on the crystal's structure and ground state.", "A U works against bonds between atoms of Mo or W, and favours moments in their place. In this crystal, atoms of Mo or W have moments, and their polyhedra share edges or faces. Not all such neighbours really bond. But if these do, their moments, their couplings and the gap may be false, and a form with shorter bonds may be more stable. An oxide may also seem much more stable than it is: of 36 with such moments, the U lowered the energy above the hull in 28, and by over 100 meV per atom in 11."]}, "run_times": {"this_property": ["Drawing of randomly displaced supercells: 2 s on 4 vCPUs (Intel Xeon).", "r²SCAN+U single point, 103 runs (spin-polarised): from 15 s (70 atoms, 6 k-points) to 1.7 min (70 atoms, 3×3×3 k-mesh) on 16 vCPUs (AMD EPYC), summing to 58 min.", "r²SCAN+U single point (70 atoms, 9 k-points, spin-polarised): 1.9 min on 16 vCPUs (AMD EPYC).", "PBEsol+U single point, 4 runs (14 atoms, spin-polarised): from 9 s (36 k-points, light settings) to 16 s (63 k-points) on 4 vCPUs (AMD EPYC), summing to 48 s.", "PBEsol+U single point (14 atoms, 245 k-points, spin-polarised): 18 s on 16 vCPUs (AMD EPYC).", "PBEsol+U search for the lowest filling of the orbitals, 2 runs (14 atoms, 16 k-points, spin-polarised, light settings): 7 to 34 s each on 4 vCPUs (AMD EPYC).", "PBEsol+U relaxation (14 atoms, 63 k-points, spin-polarised, 7 steps): 14 s on 16 vCPUs (AMD EPYC).", "PBEsol+U single point with band energies, 3 runs (14 atoms, 245 k-points, spin-polarised): from 17 s (bands at 65 k-points) to 25 s (bands at 122 k-points) on 16 vCPUs (AMD EPYC), summing to 59 s.", "PBEsol+U DFPT permittivity and Born charges with their ground state (14 atoms, 98 k-points, further k-points of its own for the field's response, spin-polarised): 49 s on 16 vCPUs (AMD EPYC).", "phono3py and FourPhonon, phonon Boltzmann transport with three-phonon scattering and randomly sampled four-phonon processes, after a fit of force constants to given forces (14 atoms, 490 three-phonon q-points): 6.2 min on 16 vCPUs (AMD EPYC).", "Together these used 18 vCPU-hours."]}}